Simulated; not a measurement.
{"material": "amorphous Ge₁₉As₁₇Se₆₄", "nominal_atomic_percent": {"As": 17.0, "Ge": 19.0, "Se": 64.0}, "how_its_cells_were_made": "A learned potential (a NEP) cooled 6 melts of about 100 atoms (starting temperature 1200 K) at 0.7 K/ps, under 0.3 GPa, and another, PET-MAD, annealed them. VASP, in r²SCAN+rVV10 without spin, then relaxed each glass's atoms and volume at 0 K. The melts were cooled under a load, which was chosen to bring six trial glasses near their measured densities. So fast a quench leaves more disorder than a real glass has, and the composition may really crystallise or unmix.", "cell": "Number 4 of 6. One cell's values scatter about the glass's.", "atoms_in_the_cell": {"As": 18, "Ge": 19, "Se": 65}, "structure": {"method": "A learned potential's quench, last relaxed in r²SCAN+rVV10 by our DFT code.", "cubic_cell_side_angstrom": 14.609, "positions_angstrom": {"As": [[9.51, 14.26, 4.04], [4.67, 4.25, 2.18], [1.77, 2.27, 6.26], [13.38, 8.36, 3.27], [3.95, 11.24, 12.9], [10.37, 0.87, 7.5], [14.23, 3.43, 1.29], [1.91, 11.97, 10.84], [6.53, 2.35, 14.21], [11.96, 5.97, 7.86], [9.08, 6.47, 5.18], [1.04, 7.7, 2.46], [7.14, 0.1, 11.7], [0.73, 13.53, 1.27], [13.86, 2.35, 10.85], [12.02, 14.55, 1.49], [4.3, 14.26, 9.31], [9.64, 8.73, 11.43]], "Ge": [[9.58, 14.05, 14.06], [12.72, 4.54, 4.2], [8.21, 8.29, 8.31], [14.36, 11.62, 8.0], [9.63, 3.08, 4.4], [6.44, 3.43, 10.67], [12.08, 6.5, 0.75], [8.8, 8.09, 14.52], [10.8, 12.1, 6.61], [10.96, 0.97, 10.86], [2.55, 13.2, 6.37], [5.45, 6.64, 9.82], [3.64, 8.91, 12.1], [3.78, 8.88, 0.97], [1.28, 10.12, 5.07], [2.62, 1.5, 1.59], [6.75, 6.93, 1.82], [13.05, 7.59, 10.92], [3.89, 4.18, 7.79]], "Se": [[3.83, 12.21, 8.11], [2.74, 14.25, 0.16], [3.58, 0.66, 6.01], [4.64, 5.03, 11.29], [5.07, 10.73, 0.31], [13.35, 6.07, 5.93], [12.03, 2.4, 12.41], [11.62, 13.64, 4.98], [1.96, 2.98, 8.59], [0.85, 0.72, 2.96], [4.96, 4.24, 14.41], [9.43, 10.71, 5.27], [0.22, 13.61, 6.81], [4.72, 1.87, 2.64], [5.21, 1.57, 12.13], [6.04, 12.98, 10.44], [10.31, 6.36, 13.8], [8.02, 12.46, 4.64], [12.5, 8.81, 1.06], [5.55, 8.83, 10.7], [9.31, 1.99, 9.41], [9.34, 4.48, 6.44], [8.47, 3.08, 13.22], [1.92, 7.87, 4.7], [8.84, 10.15, 9.64], [11.12, 5.28, 2.56], [8.87, 10.09, 13.25], [4.78, 7.8, 2.83], [8.58, 1.2, 5.78], [5.83, 2.99, 8.25], [14.18, 11.77, 10.34], [10.12, 7.92, 6.84], [10.31, 13.52, 11.83], [2.79, 11.84, 4.43], [1.88, 8.44, 10.58], [7.79, 6.23, 9.37], [11.89, 9.46, 11.75], [0.29, 4.52, 3.34], [13.91, 5.33, 14.39], [12.04, 2.41, 4.81], [2.36, 14.32, 10.8], [10.63, 12.6, 1.01], [13.58, 4.54, 9.71], [11.89, 5.52, 11.13], [12.87, 0.63, 9.47], [10.34, 1.46, 0.43], [1.89, 3.47, 0.43], [3.34, 7.33, 13.84], [6.68, 6.84, 5.65], [6.78, 6.96, 14.07], [1.54, 11.47, 13.21], [8.63, 8.35, 2.25], [13.51, 7.7, 8.58], [13.71, 14.53, 14.38], [6.54, 8.9, 6.76], [7.23, 13.67, 13.92], [7.02, 4.74, 2.78], [9.64, 13.32, 8.27], [3.19, 4.06, 5.51], [3.97, 6.54, 7.96], [1.76, 9.87, 1.69], [13.84, 10.62, 3.95], [0.43, 7.47, 12.2], [1.31, 9.94, 7.44], [12.29, 10.54, 7.52]]}}, "density": {"method": "The volume that VASP's r²SCAN+rVV10 gave after the learned potential's quench.", "known_error": "It was about 4% under the measured density in 32 chalcogenide glasses and films.", "g_per_cm3": 4.19}, "thermal_conductivity": {"method": "Calculated by the harmonic theory of Allen and Feldman, in r²SCAN+rVV10 without spin, by our plane-wave PAW DFT code. That relaxed the cell's atoms again at its volume, to 0.003 eV/Å, and found its force constants by perturbation theory, at 300 eV and Γ. They were interpolated to 4×4×4 wavevectors, with the long-ranged forces of the Born charges. A mode's diffusivity sums its couplings to the others by the heat flux, and we gave that sum's delta function a Gaussian's standard deviation of 0.39 meV, which is four spacings of the lower half of the modes. The modes have Bose–Einstein statistics, and the structure is frozen at every temperature. Anharmonicity, the long free paths of sound waves, any electrons' heat and a film's interfaces are left out.", "known_error": "It usually reads low, and it failed its check on changes. For about 35 chalcogenide glasses and films at room temperature, it gave a median of about 0.75 of the measured value, and 0.6 to 1.15 for eight in ten. Most bulk selenides read about 0.7, as did Ge₂Sb₂Te₅, the best-measured film, while one laboratory's films and two Te-rich glasses mostly read high. It followed the changes among bulk Ge–Ga–Se glasses, but among like tellurides it did worse than assuming none. Other temperatures are unchecked, and many such glasses soften or crystallise below 600 K.", "at_300_k_w_per_m_k": 0.134, "along_x_y_and_z_at_300_k_w_per_m_k": [0.14, 0.123, 0.14], "by_temperature_w_per_m_k": {"100 K": 0.119, "150 K": 0.127, "200 K": 0.131, "250 K": 0.133, "300 K": 0.134, "400 K": 0.135, "500 K": 0.136, "600 K": 0.136}}, "dielectric_response": {"method": "Perturbation theory in r²SCAN+rVV10 by our DFT code, on one shifted k-point, with the ions' part from the harmonic modes at Γ. One soft mode can dominate that part in a cell.", "known_error": "These weren't checked against measurements, and defect levels in a quenched cell's gap can inflate them. In 99 chalcogenide cells the electronic constant was a median 6% above that of a method in VASP, and the static one 9%.", "electronic_dielectric_constant": 6.78, "static_dielectric_constant": 9.96, "mean_born_charges_e": {"As": 1.62, "Ge": 2.39, "Se": -1.15}}, "run_times": ["r²SCAN+rVV10 relaxation, perturbation theory with a field and Allen–Feldman sums in our DFT code (102 atoms): 1,091 s on 16 vCPUs (AMD EPYC)."]}